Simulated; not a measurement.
{"formula": "Mn3Cr(PO4)6", "space_group": "R3", "property": "refractive index and optical absorption", "method": {"name": "r²SCAN+U by independent particles, moved to HSE06's gap, without excitons, local fields, phonons or spin–orbit coupling", "program": "dft", "known_error": "We have no test on magnets, and in our tests on 54 other crystals with direct gaps over 1.2 eV, it missed the refractive index measured below the gap by 3% on average."}, "notes": ["HSE06 can hold up moments and open a false gap in a compound that is really a metal, as many with one d electron or a mixed valence are.", "The onsets share the error of HSE06's gap. In our tests on 44 magnetic insulators of 3d metals, HSE06 missed the measured gap, mostly an edge of absorption, by 0.7 eV on average, and was usually too wide.", "Coordinates of k are in the reciprocal axes of the conventional cell.", "The remaining notes are on the crystal's structure and ground state.", "In our tests on oxides, the gap in r²SCAN with a U missed measured ones by 0.5 eV on average, and was about as often too wide as too narrow.", "r²SCAN+U can choose the wrong magnetic order, or give one to a crystal that really has none."], "caution": "Some of these results are doubtful; see the notes after them.", "values": {"refractive_index_at_long_wavelengths": 2.71, "electronic_permittivity": 7.34, "refractive_index_at_589_nm": 1.41, "refractive_index_at_589_nm_by_polarisation": {"across c": 1.41, "along c": 1.5}, "birefringence_at_long_wavelengths": 0.107, "birefringence_at_589_nm": 0.088, "abbe_number": null, "onset_of_direct_absorption_at_1_per_μm_eV": 1.05, "onset_above_band_gap_eV": 0.01, "onset_of_direct_absorption_at_10_per_μm_eV": 1.14, "direct_absorption_at_589_nm_per_μm": 13, "efficiency_of_an_ideal_solar_cell_0.5_μm_thick_by_direct_absorption_percent": 31.5}, "structure": {"cell": {"a": 8.092, "c": 21.354}, "sites": [["Mn", "3a", 0, 0, 0], ["Mn", "3a", 0, 0, 0.2152], ["Mn", "3a", 0, 0, 0.5082], ["Cr", "3a", 0, 0, 0.7213], ["P", "9b", 0.0021, 0.2859, 0.6091], ["P", "9b", 0.0004, 0.7215, 0.1116], ["O", "9b", -0.0175, 0.8114, 0.7704], ["O", "9b", 0.0927, 0.2235, 0.265], ["O", "9b", 0.0858, 0.2179, 0.5573], ["O", "9b", -0.0002, 0.8088, 0.0488], ["O", "9b", 0.1473, 0.4819, 0.3381], ["O", "9b", 0.202, 0.7528, 0.8309], ["O", "9b", 0.1984, 0.7521, 0.1234], ["O", "9b", 0.135, 0.4998, 0.6151]], "relaxed_in": "r²SCAN+U (U = 1.7 eV on Mn and 1 eV on Cr)", "starting_structure": "a calculated one from the Materials Project"}, "ground_state": {"method": "r²SCAN+U", "program": "dft", "energy_above_hull_meV_per_atom": 69, "magnetic_order": "ferromagnetic", "kind_of_order_is_decided_in_this_method": false}, "notes_on_the_results": {"notes": ["Every transition is moved up by 0.62 eV, which makes the least direct gap 1.05 eV, as in HSE06. That is also its band gap, to within 0.02 eV.", "The transition across r²SCAN+U's least direct gap, at a point near k = (0, 0.36, 0.64), is weak: its Kane energy 2|p|²/m is 0.02 eV, as a mean over polarisations (0.02 across c and 0.04 along c). No transition at that point up to 3.0 eV higher has a mean Kane energy of 1 eV. But absorption is strong just above that gap, so the transition across the least direct gap doesn't describe the edge.", "Up to 8 eV, the mean ε₂, smoothed by 0.1 eV, has peaks of 8.7 at 1.4 eV, 4.8 at 3.1 eV, 4.0 at 4.5 eV and 1.5 at 7.2 eV.", "Light of 589 nm lies above the direct gap, so the index there is the real part of a complex one, which we haven't tested and which can change fast with the wavelength. The mean index rises by 0.1887 from 656 to 486 nm, for an Abbe number of 2.3, which doesn't count, since the crystal absorbs at or near those wavelengths.", "Sunlight (AM1.5G) offers 45.9 mA/cm² above the band gap of 1.04 eV, of which a film 500 nm thick on a mirror, with no reflection at its front, absorbs 45.5. With only the radiative loss of a perfect absorber with that gap, a film's efficiency would be 31.5%. That is as uncertain as the absorption near the edge.", "The shift exceeds the gap that it corrects, so the strength of the absorption near the edge is uncertain. Where that absorption is strong, the index is uncertain too, even at long wavelengths. In a magnet one shift for all transitions is crude, and those within an ion's own shell, which colour many such crystals, are missing.", "The remaining notes are on the crystal's structure and ground state.", "The crystal's relaxation moved far from the starting structure.", "The magnetic order is undecided, since the lowest states are too close to rank with confidence."]}, "run_times": {"this_property": ["HSE06 single point with band energies (34 atoms, 25 k-points, bands at 6 k-points, spin-polarised): 6.2 min on 16 vCPUs (Intel Xeon).", "r²SCAN+U single point with independent-particle optics (34 atoms, 128 k-points, 233 bands, k·p interpolation between the k-points, spin-polarised): 1.8 min on 16 vCPUs (AMD EPYC).", "r²SCAN+U single point with independent-particle optics (34 atoms, 128 k-points, 1 k-point for the optics, 59 empty bands, spin-polarised): 3.2 min on 16 vCPUs (Intel Xeon).", "Together these used 3.0 vCPU-hours."]}}